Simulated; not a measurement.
{"formula": "Pb2ZrTiO6", "space_group": "R3m", "property": "point defect", "of": {"defect": "Tl on Pb's site", "site": ["Pb", "3a", 0, 0, 0]}, "method": {"name": "HSE06 supercell at one k-point, with the atoms relaxed from where r²SCAN left them after a search in PBEsol, and corrected for its size, with r²SCAN's changes of energy in a larger supercell of 130 atoms", "program": "VASP 6.6.1, with our DFT code for the band gap and the permittivities, and pydefect 0.10.1 for the correction", "known_error": "Only two deep acceptors' levels were checked, which were 0.06 and 0.13 eV deeper than measured; those tests had no larger supercell and no relaxation in the hybrid."}, "notes": ["Spin–orbit coupling is left out, and could move a level in the 6p shell of Tl by half an eV or more, though hardly one in its 6s shell.", "Only the nearest neighbours are listed, so longer bonds may be left out. An element's sites are numbered in the order in which the structure lists them.", "In such a compound of Pb and Ti, HSE06's gap may be too wide as well as too narrow, and the levels' depths err with it.", "The remaining notes are on the crystal's structure and ground state.", "In a wide-gap oxide of Ti, V, Nb, Ta, Mo or W, the gap in r²SCAN is typically 0 to 15% below the measured edge of absorption, by our tests."], "caution": "Some of these results are doubtful; see the notes after them.", "values": {"host_band_gap_eV": 3.9, "stable_charges": [1, -1], "transition_levels": [{"charges": "+1/-1", "above_valence_band_eV": 0.84, "below_conduction_band_eV": 3.06}]}, "structure": {"cell": {"a": 5.735, "c": 14.245}, "sites": [["Pb", "3a", 0, 0, 0], ["Pb", "3a", 0, 0, 0.4975], ["Zr", "3a", 0, 0, 0.7296], ["Ti", "3a", 0, 0, 0.2297], ["O", "9b", 0.1667, 0.8333, 0.2936], ["O", "9b", 0.1768, 0.8232, 0.7987]], "relaxed_in": "r²SCAN", "starting_structure": "a calculated one from the Materials Project"}, "ground_state": {"method": "r²SCAN", "program": "our DFT code", "energy_above_hull_meV_per_atom": 31, "magnetic_order": "none"}, "notes_on_the_results": {"notes": ["Charges from +1 to −1 were calculated, in a supercell of 60 atoms whose images lie 10.0 Å apart. There, at one mean-value k-point, away from Γ, VASP relaxed 21 defect structures with PBEsol, and then, with r²SCAN, the best at each charge that the defect held. A relaxation stops, often at its first step in the second functional, once it is predicted to gain under 4 meV more in the first or 8 meV in the second, and that gain is counted. One that runs out of steps may have up to 50 meV left. The size correction (after Kumagai and Oba) uses a static permittivity of 30 to 171 by axis. Each of two sites of Pb had its own search through the charges. The numbers here are for the site Pb1, on which the defect costs least in r²SCAN, to within 0.05 eV, at a charge of +1.", "VASP then relaxed the perfect cell and four of the defect's structures in HSE06, on the same lattice. The perfect cell's atoms moved by up to 0.03 Å, which gained 0.04 eV, and the defect's structures were given the same moves beforehand. The valence-band top is the perfect cell's highest level, moved by r²SCAN's step from its k-point to the true top. The gap of 3.90 eV is HSE06's by our DFT code on r²SCAN's structure, plus the 0.02 eV by which relaxing widened it at the cell's k-point. These values leave out spin–orbit coupling, which narrows the ground state's gap by 0.04 eV.", "With r²SCAN, VASP also relaxed the states that are stable or nearly so in a larger supercell, of 130 atoms whose images lie 12.8 Å apart, and corrected them likewise. That changed their energies by +0.02 eV at +1, +0.04 eV at 0 and −0.02 eV at −1. HSE06 wasn't run in that cell, and its energies at those charges are given the same changes.", "As the Fermi level rises through the gap, the defect's charge goes from +1 to −1. (+1/−1) lies 0.84 eV above the valence-band top and 3.06 eV below the conduction-band bottom. It takes more than one electron at once (negative U), and there the charge 0 lies 0.21 eV higher.", "Counting from the valence-band top, the study from r²SCAN's energies, in HSE06's gap of 3.88 eV on r²SCAN's structure, has (+1/−1) at 0.90 eV.", "At a charge of −1, it has 12 O at 2.81 to 3.14 Å, where Pb had 9 O at 2.41 to 2.93 Å, and lies 0.3 Å off the site. At a charge of +1, it has 6 O at 2.33 to 2.49 Å, where Pb had 9 O at 2.41 to 2.93 Å.", "The defect's own relaxation in HSE06 gained 0.05 eV at +1, 0.01 eV at 0 and 0.01 eV at −1.", "The following capture's numbers are only for information, and aren't settled, since one of its two states isn't counted as stable. At a charge of 0 the defect can capture an electron from the conduction-band bottom, which frees 3.27 eV. The atoms then move, by 5.5 amu^½ Å in mass-weighted distance, and give 0.96 eV to phonons, so the emission peaks at 2.31 eV. Of that relaxation, 0.33 eV is the correction for the cell's size, mostly for the ions' polarisation beyond it. The motion and its forces are only those within the cell. By the forces that set off that motion, the phonons' mean energy is 44 meV, and so the Huang–Rhys factor is 22. That makes the band 0.48 eV wide at half its height in the cold, and 0.58 eV at 300 K. The two states' parabolas cross 1.4 eV up, which is the classical barrier to capture without light. Any error in HSE06's gap passes into these energies. This capture is at the level (0/−1), 0.63 eV above the valence-band top and 3.27 eV below the conduction-band bottom. That isn't among the levels above, since the state at a charge of 0 misses being stable by 0.21 eV where it comes nearest. In that state, with one unpaired electron and 43% of the atoms' spin on one Tl, it has 9 O at 2.41 to 2.99 Å, where Pb had 9 O at 2.41 to 2.93 Å.", "The levels on the other site are only for information, and are from r²SCAN's energies in the first supercell, counted from HSE06's valence-band top. On Pb2 it costs 0.03 eV less in mid-gap, and has (+1/0) unsettled at 0.76 eV; (0/−1) at 0.76 eV.", "The remaining notes are on the crystal's structure and ground state.", "Another structure of this formula, one from the Materials Project in space group P4mm, lies 10 meV per atom below the crystal."]}, "run_times": {"this_property": ["Our DFT code, r²SCAN single point (10 atoms, 4×4×4 k-mesh): 6 s on 4 vCPUs (AMD EPYC).", "Our DFT code, HSE06 single point with band energies (10 atoms, 50 k-points, bands at 3 k-points): 34 s on 16 vCPUs (AMD EPYC).", "Our DFT code, r²SCAN single point with band energies (10 atoms, 5×5×5 k-mesh, bands at 4 k-points): 7 s on 4 vCPUs (AMD EPYC).", "Our DFT code, r²SCAN DFPT Γ-point phonons, permittivity and Born charges with their ground state (10 atoms, 4×4×4 k-mesh, 4×4×4 k-mesh for the density and further k-points of its own for the field's response): 17 s on 16 vCPUs (AMD EPYC).", "Our DFT code, r²SCAN DFPT Γ-point phonons with their ground state (10 atoms, 320 k-points): 36 s on 16 vCPUs (AMD EPYC).", "pydefect, finite-size charge corrections, 41 runs: 2 to 4 s each on 4 vCPUs (AMD EPYC), summing to 1.8 min.", "Its runs, timed or not, include those on the perfect crystal, and the semilocal search for the defect's structures."]}}